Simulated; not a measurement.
{"material": "amorphous Al₃₈B₃₇Si₂₅ oxynitride with 32% N", "family": "silicate glasses and oxynitrides", "design": {"base": "Si", "second": "Al", "second_percent": 38, "third": "B", "third_percent": 37, "fourth": null, "fourth_percent": 0, "nitrogen": 32}, "nominal_atomic_percent": {"Al": 15.83, "B": 15.41, "N": 18.67, "O": 39.68, "Si": 10.41}, "method": "One cell of this glass, which learned potentials quenched from the melt and DFT then relaxed. One cell's values scatter about the glass's. Springs kept the hot anions from pairing. So fast a quench leaves more disorder than a real glass has, and the composition may really crystallise or unmix. VASP then calculated the cells in r²SCAN+rVV10 at one k-point, without spin. A cell counts as relaxed if no force is over 0.15 eV/Å. A learned potential proposes how the ions follow a strain or a field, and directions in which it slides are pinned. That can leave one cell's modulus a fifth too high. The moduli are Voigt's averages, an upper bound. Neighbours are counted within 1.32 times the cation's usual distance to its three nearest anions, and their means are over the cations. The mean bond length averages each kind of bond's median. The formation energy is from the elements' crystals and molecules, whose runs had their own cutoff and k-meshes, with no correction. The electrons' responses are plain r²SCAN's. The spectrum is of independent electrons on a finer mesh, with the empty bands raised by HSE06's shift. Tauc's line is fitted where α is 30,000 to 200,000 per cm, and no gap is given where it ends well below the cells' lowest transitions. The index is at 633 nm, from ε∞ in a finite field, with that spectrum's dispersion.", "check_against_measurements": {"summary": "Against measurements on dense films and bulk glasses of oxides and oxynitrides, this method's mean error, and its root-mean-square error in a change, were: density 1% low and 5% (45 cases); Young's modulus 18% low and 21% (29 cases); index 1% high and 3% (34 cases); dielectric constant κ 3% low and 37% (76 cases); Tauc gap 13% low and 23% (31 cases, and 1 with no value). Over amorphous materials of all sorts, they were 1% high and 2% for 50 bond lengths, and 1% high and 13% for 53 coordination numbers. No formation energy or thermal conductivity was compared.", "properties": {"density": {"bar": "met", "least_change_taken_as_resolved": "12%"}, "Young's modulus": {"bar": "missed, with an error in a change of 21% (23% among films), against a bar of 11% and 64% for predicting no change", "least_change_taken_as_resolved": "26%"}, "refractive index": {"bar": "missed, with an error in a change of 4.1% among films, against a bar of 3.5% and 19% for predicting no change", "least_change_taken_as_resolved": "7%"}, "dielectric constant κ": {"bar": "missed, with an error in a change of 37% (45% among films), against a bar of 15% and 90% for predicting no change", "least_change_taken_as_resolved": "57%"}, "Tauc gap": {"bar": "missed, with an error in a change of 23%, against a bar of 9% and 39% for predicting no change", "least_change_taken_as_resolved": "26%"}, "mean bond length": {"bar": "missed, with an error in a change of 2.7% among films, against a bar of 2% and 22% for predicting no change", "least_change_taken_as_resolved": "4%"}, "mean coordination number": {"bar": "missed, with an error in a change of 13% (15% among films), against a bar of 10% and 69% for predicting no change", "least_change_taken_as_resolved": "17%"}}}, "caution": "Some of these results are doubtful; see the notes after them.", "atoms_in_the_cell": {"Al": 17, "B": 16, "N": 19, "O": 41, "Si": 10}, "density_g_per_cm3": 2.566, "youngs_modulus_gpa": 119.241, "mean_coordination": 3.791, "mean_bond_length_angstrom": 1.673, "formation_energy_ev_per_atom": -2.263, "static_dielectric_constant": 6.088, "refractive_index": 1.688, "tauc_gap_ev": 5.361, "bulk_modulus_gpa": 92.512, "shear_modulus_gpa": 46.391, "electronic_dielectric_constant": 2.797, "hse06_gap_between_levels_at_gamma_ev": 5.145, "failures": [], "structure_from_the_learned_potential": {"cubic_cell_side_angstrom": 10.608, "positions_angstrom": {"Al": [[3.847, 6.114, 1.882], [2.379, 8.656, 6.462], [0.785, 5.098, 2.856], [6.378, 1.728, 9.983], [5.283, 9.51, 7.097], [7.547, 8.694, 5.093], [6.897, 1.333, 5.702], [9.444, 3.203, 5.816], [0.499, 0.624, 9.544], [9.192, 0.199, 3.68], [6.39, 0.035, 3.343], [8.562, 3.84, 0.092], [8.655, 1.559, 8.49], [4.916, 2.89, 3.363], [0.554, 9.901, 1.595], [6.096, 4.972, 1.835], [9.223, 5.387, 8.079]], "B": [[10.354, 3.508, 9.344], [4.92, 4.288, 5.567], [8.544, 8.132, 7.994], [0.635, 8.321, 10.307], [7.195, 3.917, 4.383], [8.716, 6.041, 1.697], [2.167, 9.818, 4.093], [5.055, 9.892, 1.155], [2.425, 7.22, 4.032], [0.625, 5.026, 5.909], [7.881, 1.839, 1.654], [1.981, 7.201, 1.397], [3.176, 0.595, 6.19], [4.931, 1.713, 7.555], [0.265, 7.76, 8.081], [9.029, 8.175, 2.988]], "N": [[2.242, 0.451, 5.05], [7.94, 8.246, 9.164], [3.897, 10.575, 0.507], [9.865, 4.712, 9.633], [2.026, 10.117, 2.682], [6.224, 9.158, 0.698], [1.305, 3.514, 1.947], [8.084, 2.346, 6.815], [9.055, 2.601, 1.359], [10.53, 1.427, 3.397], [8.32, 7.386, 1.949], [4.235, 4.274, 1.786], [6.388, 4.099, 5.553], [4.851, 10.129, 2.582], [5.566, 6.681, 2.08], [2.085, 6.596, 2.721], [10.336, 2.222, 9.146], [0.696, 8.756, 7.19], [2.201, 8.515, 4.624]], "O": [[5.436, 9.256, 8.77], [3.238, 7.359, 7.203], [9.735, 9.391, 2.629], [9.63, 7.1, 7.822], [0.573, 0.993, 0.871], [3.688, 1.699, 6.795], [3.548, 1.926, 2.507], [8.498, 3.59, 4.393], [2.947, 6.883, 0.549], [0.909, 8.016, 1.038], [9.834, 0.185, 8.028], [7.746, 10.582, 4.845], [7.574, 4.973, 7.84], [6.877, 8.887, 3.329], [0.815, 7.46, 9.298], [6.592, 2.064, 1.095], [7.885, 0.752, 2.521], [2.159, 0.525, 9.042], [6.489, 3.886, 3.165], [0.166, 9.594, 10.314], [4.129, 3.731, 4.651], [8.974, 7.94, 4.32], [6.077, 8.574, 5.935], [7.397, 0.349, 9.452], [8.607, 8.926, 6.766], [10.245, 10.526, 5.327], [0.369, 2.382, 5.893], [4.785, 1.366, 9.078], [2.992, 2.47, 0.008], [9.899, 5.531, 2.046], [5.83, 0.674, 6.948], [1.666, 5.358, 6.715], [5.594, 2.965, 7.714], [3.122, 6.311, 4.773], [5.862, 1.54, 4.224], [0.579, 4.949, 4.58], [10.02, 4.715, 6.612], [7.736, 5.147, 1.024], [4.415, 5.054, 6.598], [7.643, 2.851, 9.477], [3.584, 9.953, 6.683]], "Si": [[0.068, 2.243, 1.896], [3.148, 6.003, 6.373], [2.936, 3.183, 1.471], [0.727, 1.226, 4.868], [3.386, 1.031, 9.915], [3.426, 0.27, 2.154], [6.933, 3.684, 7.143], [6.653, 7.962, 1.948], [6.77, 9.326, 9.651], [10.04, 9.787, 6.777]]}}, "structure_relaxed_by_dft": {"cubic_cell_side_angstrom": 10.589, "positions_angstrom": {"Al": [[3.841, 6.105, 1.853], [2.389, 8.639, 6.459], [0.79, 5.081, 2.865], [6.369, 1.738, 9.948], [5.274, 9.478, 7.091], [7.533, 8.666, 5.088], [6.886, 1.323, 5.696], [9.444, 3.209, 5.777], [0.496, 0.624, 9.518], [9.179, 0.203, 3.68], [6.386, 0.031, 3.345], [8.558, 3.838, 0.087], [8.652, 1.571, 8.47], [4.904, 2.876, 3.355], [0.541, 9.871, 1.582], [6.082, 4.956, 1.812], [9.2, 5.387, 8.073]], "B": [[10.368, 3.516, 9.328], [4.892, 4.267, 5.564], [8.524, 8.12, 7.974], [0.616, 8.293, 10.285], [7.169, 3.921, 4.373], [8.709, 6.025, 1.696], [2.156, 9.79, 4.08], [5.052, 9.877, 1.158], [2.425, 7.198, 4.037], [0.618, 5.025, 5.916], [7.863, 1.842, 1.649], [1.963, 7.193, 1.397], [3.175, 0.597, 6.17], [4.922, 1.704, 7.544], [0.277, 7.734, 8.052], [9.016, 8.152, 2.987]], "N": [[2.248, 0.455, 5.03], [7.943, 8.235, 9.156], [3.883, 10.546, 0.505], [9.858, 4.716, 9.624], [2.013, 10.091, 2.67], [6.234, 9.157, 0.703], [1.302, 3.511, 1.934], [8.079, 2.355, 6.786], [9.035, 2.599, 1.354], [10.502, 1.454, 3.405], [8.311, 7.365, 1.95], [4.228, 4.27, 1.752], [6.365, 4.098, 5.544], [4.844, 10.123, 2.586], [5.555, 6.668, 2.059], [2.095, 6.576, 2.719], [10.32, 2.226, 9.148], [0.702, 8.74, 7.17], [2.191, 8.493, 4.621]], "O": [[5.423, 9.239, 8.767], [3.256, 7.355, 7.214], [9.715, 9.379, 2.632], [9.614, 7.084, 7.793], [0.56, 0.985, 0.874], [3.683, 1.701, 6.783], [3.549, 1.925, 2.49], [8.482, 3.624, 4.38], [2.937, 6.899, 0.542], [0.871, 7.983, 1.041], [9.822, 0.194, 8.009], [7.733, 10.556, 4.84], [7.549, 4.988, 7.832], [6.869, 8.864, 3.326], [0.811, 7.436, 9.279], [6.572, 2.067, 1.083], [7.868, 0.757, 2.524], [2.153, 0.505, 9.005], [6.457, 3.888, 3.156], [0.167, 9.576, 10.286], [4.105, 3.709, 4.64], [8.962, 7.916, 4.322], [6.067, 8.527, 5.935], [7.388, 0.357, 9.425], [8.585, 8.921, 6.751], [10.23, 10.522, 5.319], [0.387, 2.389, 5.902], [4.776, 1.364, 9.064], [2.964, 2.445, 0.001], [9.893, 5.515, 2.054], [5.822, 0.656, 6.934], [1.643, 5.39, 6.732], [5.602, 2.951, 7.707], [3.118, 6.292, 4.791], [5.855, 1.539, 4.222], [0.583, 4.927, 4.586], [9.993, 4.705, 6.611], [7.723, 5.134, 1.018], [4.379, 5.003, 6.618], [7.641, 2.858, 9.453], [3.59, 9.932, 6.66]], "Si": [[0.065, 2.245, 1.889], [3.144, 5.993, 6.393], [2.929, 3.183, 1.452], [0.74, 1.244, 4.862], [3.375, 1.011, 9.889], [3.411, 0.267, 2.149], [6.925, 3.693, 7.128], [6.645, 7.948, 1.936], [6.769, 9.313, 9.634], [10.027, 9.771, 6.763]]}}, "notes_on_the_results": {"known_limit": "Over the 6 cells of amorphous Al₃₈B₃₇Si₂₅ oxynitride with 32% N, 5 of the 91 B atoms have only two neighbours. The learned potential's fast quench often leaves such atoms, so boron's coordination here, and the properties that depend on it, needn't be a real glass's."}, "run_times": ["melt and quench on the learned potential PET-MAD-S 1.6 (with VASP's single points, to correct its pressure), 6 runs (96 to 103 atoms): 3,001 to 18,207 s each on 4 vCPUs (AMD EPYC, Intel Xeon).", "r²SCAN+rVV10 relaxation in VASP, 6 runs (96 to 103 atoms): 155 to 371 s each on 16 vCPUs (AMD EPYC, Intel Xeon).", "r²SCAN response to a field in VASP, 4 runs (96 to 103 atoms): 804 to 1,352 s each on 16 vCPUs (AMD EPYC).", "r²SCAN+rVV10 force constants in VASP, 4 runs (96 to 103 atoms): 439 to 590 s each on 16 vCPUs (AMD EPYC, Intel Xeon).", "r²SCAN+rVV10 elastic constants in VASP, 5 runs (96 to 103 atoms): 489 to 1,345 s each on 16 vCPUs (AMD EPYC, Intel Xeon).", "HSE06 levels in VASP, 4 runs (96 to 103 atoms): 72 to 119 s each on 16 vCPUs (AMD EPYC, Intel Xeon).", "r²SCAN optical spectrum in VASP, 4 runs (96 to 103 atoms): 334 to 413 s each on 16 vCPUs (AMD EPYC, Intel Xeon).", "r²SCAN+rVV10 elastic constants in VASP, with no result: 1,036 s on 16 vCPUs (AMD EPYC)."]}